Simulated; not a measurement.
{"formula": "BaIrO4", "space_group": "P-1", "property": "magnetic ordering temperature, exchange couplings and magnons", "method": {"name": "r²SCAN fit to collinear orders' energies, with a classical Monte Carlo", "program": "The DFT code and UppASD 6.0.2", "known_error": "On insulators in our tests, it came within a quarter of the measured ordering temperature for 8 of 17, and was mostly too high."}, "notes": ["These values belong to the calculated collinear order, which may well not be the real one, and another order would have others.", "The couplings are from the energies of collinear orders, with the relaxed crystal held. 22 runs were made, in cells of up to 48 atoms. The k-meshes have 30 to 60 points.", "The model leaves out anisotropy, which can hold a collinear order against a small gain.", "The Curie–Weiss temperature is much rougher than an ordering temperature, and can have the wrong sign where couplings compete.", "A coupling's neighbours are the number of such pairs that an atom of its first site has, on average.", "With the same couplings, quantum spins S would have mean-field and Curie–Weiss temperatures (S + 1)/S times as large as these classical ones.", "The values leave out spin–orbit coupling.", "The remaining notes are on the crystal's structure and ground state.", "The magnetic orders were compared without spin–orbit coupling, which is strong on Ir, and can change which is lowest.", "r²SCAN can choose the wrong magnetic order, or give one to a crystal that really has none."], "caution": "Some of these results are doubtful; see the notes after them.", "values": {"neel_temperature_K": null, "mean_field_temperature_K": null, "curie_weiss_temperature_K": 9.7, "model_keeps_the_order": false, "magnon_bandwidth_meV": null, "mean_spins_with_what_they_induce_μB": {"Ir": 1.0}, "chief_couplings": [{"pair": "Ir–Ir", "distance_Å": 3.07, "neighbours": 1, "spins": "parallel", "J_meV": 3.99}, {"pair": "Ir–Ir", "distance_Å": 3.14, "neighbours": 1, "spins": "opposed", "J_meV": 1.13}, {"pair": "Ir–Ir", "distance_Å": 5.95, "neighbours": 2, "spins": "half opposed", "J_meV": -0.1}, {"pair": "Ir–Ir", "distance_Å": 6.21, "neighbours": 2, "spins": "opposed", "J_meV": -0.44}, {"pair": "Ir–Ir", "distance_Å": 6.5, "neighbours": 1, "spins": "parallel", "J_meV": 0.12}, {"pair": "Ir–Ir", "distance_Å": 6.59, "neighbours": 1, "spins": "opposed", "J_meV": -0.85}, {"pair": "Ir–Ir", "distance_Å": 6.93, "neighbours": 2, "spins": "opposed", "J_meV": -0.4}]}, "structure": {"cell": {"a": 5.677, "b": 6.207, "c": 6.346, "alpha": 102.33, "beta": 109.86, "gamma": 100.52}, "sites": [["Ba", "2i", 0.1447, 0.2479, 0.3365], ["Ir", "2i", 0.4966, 0.2516, 0.9962], ["O", "2i", 0.2091, 0.139, 0.7269], ["O", "2i", 0.3077, 0.9627, 0.0667], ["O", "2i", 0.3224, 0.6602, 0.6849], ["O", "2i", 0.3229, 0.5075, 0.0783]], "relaxed_in": "r²SCAN", "starting_structure": "a calculated one from the Alexandria database"}, "ground_state": {"method": "r²SCAN", "program": "dft", "energy_above_hull_meV_per_atom": 71, "magnetic_order": "antiferromagnetic", "kind_of_order_is_decided_in_this_method": false}, "notes_on_the_results": {"notes": ["They are fitted to E = −Σ J e·e over pairs of unit vectors, so a positive J favours parallel spins. There are 14 couplings, out to 7.0 Å, which take in those of longer bonds. Of the couplings, 6 are too small to tell from none, and taken as none. The fit misses the energies by 0.07 meV per spin, where those energies span 6.2 meV per spin. So large a misfit could hide weak couplings that matter, so the results are rough. One of the orders lies 0.26 meV per spin below the calculated order.", "All of one atom's couplings add up to: Ir +5.54 meV. In such a sum each counts as positive where it favours this order. In the model, parallel spins lie 1.5 meV per spin above this order, with the structure held.", "Cooled in UppASD, the model ends in a spiral or canted state, 0.22 meV per spin below this order. That gain is 7.2% of the cooled state's energy. In that state the Ir–Ir pairs at 3.14 Å that are opposed in this order have a mean cosine of +0.85, and the Ir–Ir pairs at 6.21 Å that are opposed in this order have a mean cosine of +0.77.", "In a classical Monte Carlo (UppASD) the cooled state orders at 5.8 K, against 23 K in mean field. Since that state isn't the collinear order that was calculated, neither of its temperatures is given as a value.", "The remaining notes are on the crystal's structure and ground state.", "The crystal's relaxation began in space group C2/c with 12 atoms in the primitive cell, and didn't keep that symmetry.", "The magnetic order is undecided, since the lowest states are too close to rank with confidence.", "Without a U, the gap in r²SCAN of a compound with moments on an open d shell can be several times too narrow."]}, "run_times": {"this_property": ["r²SCAN single point, 22 runs (spin-polarised): from 13 s (24 atoms, 60 k-points) to 44 s (48 atoms, 36 k-points) on 16 vCPUs (AMD EPYC), summing to 9.8 min.", "UppASD, classical Heisenberg Monte Carlo temperature scan with the model's ground state (4 spins and 20 couplings per cell, supercells of some thousands of spins): 3.6 min on 16 vCPUs (Intel Xeon).", "Together these used 3.6 vCPU-hours."]}}